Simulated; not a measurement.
{"formula": "KYbBr3", "space_group": "Cm", "property": "relaxed structure and formation energy", "method": {"name": "r²SCAN+rVV10", "program": "our DFT code", "known_error": "On compounds with a large volume per atom in our tests, it missed measured formation enthalpies by 0.06 eV per atom and volumes by 1.7% on average. Its competing phases and elements may have used any of our builds. Put on one zero, their energies agreed within 0.13 meV per atom in nine of ten, but about one magnetic run in fifty ended in another state."}, "notes": ["A learned potential took the relaxation's first steps, and DFT finished it. No distortion of lower symmetry was looked for, except any that an order of spins or orbitals brings, so the crystal may be unstable against one.", "The hull is built from a list of measured and predicted phases of these elements, in the same method. Most of those were relaxed by a learned potential and then loosely by DFT, which in a few left the potential's cell as it was.", "A label such as Br1 counts that element's sites, in the structure's order.", "The formation energy is relative to bcc K, fcc Yb and solid Br₂.", "r²SCAN binds trivalent Yb too weakly, by about 0.6 eV for each Yb atom beyond its usual error, and divalent YbCl₂ by 0.4, in our tests against measurement.", "With spin–orbit coupling a gap in r²SCAN+rVV10 is usually too narrow, so it needn't be nearer the real one than the gap without."], "caution": "Some of these results are doubtful; see the notes after them.", "values": {"formation_energy_eV_per_atom": -2.048, "energy_above_hull_meV_per_atom": 83, "cohesive_energy_eV_per_atom": 3.57, "band_gap_eV": 0.39, "gap_is_direct": true, "least_direct_gap_eV": 0.39, "density_g_per_cm3": 4.18, "volume_Å3_per_atom": 35.92, "magnetic_order": "none", "formation_energy_with_spin_orbit_eV_per_atom": -2.021, "band_gap_with_spin_orbit_eV": 0.0, "states_at_fermi_level_with_spin_orbit_per_eV_per_atom": null, "dimensions_of_bonding": 3, "is_polar": true, "nearest_neighbours_Å": {"Yb–Br": 2.8, "K–Br": 3.47}, "neighbours": {"K": "7 Br at 3.47 to 4.03 Å [1 more Br at 4.24 Å]", "Yb": "6 Br (1 at 2.80, 4 at 2.82 and 1 at 2.86 Å) [YbBr₆ octahedron, angles 86 to 94°]", "Br1": "2 Yb at 2.80 and 2.86 Å (177° apart) and 3 K (1 at 3.82 and 2 at 4.03 Å)", "Br2": "2 Yb at 2.82 Å (174° apart) and 2 K at 3.47 and 3.56 Å"}, "lowest_mixture_of_other_formulas": [{"formula": "KYb2Br5", "space_group": "P2_1/c", "share_of_atoms": 0.533, "formation_energy_eV_per_atom": -2.145, "structure_is_by_analogy": true}, {"formula": "K2YbBr4", "space_group": "Pbam", "share_of_atoms": 0.467, "formation_energy_eV_per_atom": -2.082, "structure_is_by_analogy": true}], "energy_above_that_mixture_meV_per_atom": 68}, "structure": {"cell": {"a": 7.966, "b": 7.965, "c": 5.662, "beta": 90.6}, "sites": [["K", "2a", 0, 0, 0], ["Yb", "2a", 0.484, 0, 0.6026], ["Br", "2a", 0.4743, 0, 0.1073], ["Br", "4b", 0.2357, 0.2522, 0.6282]], "relaxed_in": "r²SCAN+rVV10", "before_relaxation": {"source": "a calculated one from the Alexandria database", "space_group": "Cm", "cell": {"a": 8.057, "b": 8.055, "c": 5.717, "beta": 90.27}, "sites": [["K", "2a", 0, 0, 0], ["Yb", "2a", 0.4944, 0, 0.6165], ["Br", "2a", 0.4916, 0, 0.1204], ["Br", "4b", 0.2449, 0.2506, 0.6393]]}}, "notes_on_the_results": {"notes": ["The values with spin–orbit coupling rest on a further run, with no atom moved. All the others leave it out. In our tests on six compounds, our DFT code and VASP differed by 0.01 eV per atom on average in the coupling's effect on the formation energy. The states vary steeply with energy near the Fermi level, so their average can be far from the density at that level itself.", "With a gap as narrow as this crystal's, r²SCAN+rVV10 can put the wrong valley lowest, as it does in Ge.", "Through its 6 Br, Yb shares corners with 6 Yb (Yb–Br–Yb 174 to 177°). That count leaves out K.", "The crystal lies 83 meV per atom above another structure of this formula, one built by analogy with a form of KCaBr₃, in space group Cmcm. That structure has a formation energy of −2.132 eV per atom and 31.1 Å³ per atom, and is listed with 10 atoms in its primitive cell. On its own mesh of k-points, that structure's gap is 0.9 eV in r²SCAN+rVV10 (a full calculation, which looks between those k-points, may find it up to 1 eV narrower, or closed).", "No moments survive from a start with parallel spins.", "The band gap is direct, at Γ. r²SCAN puts ytterbium's filled 4f states too high, so the real gap may be much wider than r²SCAN's.", "With spin–orbit coupling any gap is at most 0.03 eV."]}, "run_times": {"relaxation_and_ground_state": ["The learned potential PET-MAD, first guess at the structure, which DFT may not use (5 atoms): 11 s on 4 vCPUs (AMD EPYC).", "Our DFT code, r²SCAN+rVV10 single point, 5 runs (5 atoms): from 11 s (96 k-points, light settings) to 26 s (256 k-points) on 4 vCPUs (Intel Xeon), summing to 87 s.", "Our DFT code, r²SCAN+rVV10 relaxation, 2 runs (5 atoms): 13 s (200 k-points, 2 steps) and 16 s (96 k-points, 8 steps) on 16 vCPUs (Intel Xeon).", "Our DFT code, r²SCAN+rVV10 single point with band energies (5 atoms, 128 k-points, bands at 187 k-points): 10 s on 16 vCPUs (Intel Xeon).", "Our DFT code, r²SCAN+rVV10 single point with band energies (5 atoms, 128 k-points, bands at 20 k-points): 28 s on 4 vCPUs (Intel Xeon).", "Our DFT code, r²SCAN+rVV10+SOC single point with band energies (5 atoms, 96 k-points, bands at 10 k-points): 9 s on 16 vCPUs (Intel Xeon).", "Our DFT code, r²SCAN+rVV10+SOC single point with density of states (5 atoms, 108 k-points, 864-point k-mesh for the density of states): 89 s on 16 vCPUs (Intel Xeon).", "Together these used 45 vCPU-minutes."]}}